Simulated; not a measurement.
{"material": "amorphous Al₆₄Hf₃₆ oxynitride with 31% N", "family": "amorphous high-κ oxides", "design": {"base": "Al", "second": "Hf", "second_percent": 36, "third": null, "third_percent": 0, "fourth": null, "fourth_percent": 0, "nitrogen": 31}, "nominal_atomic_percent": {"Al": 26.07, "Hf": 14.67, "N": 18.37, "O": 40.89}, "method": "One cell of this glass, which learned potentials quenched from the melt and DFT then relaxed. One cell's values scatter about the glass's. Springs kept the hot anions from pairing. So fast a quench leaves more disorder than a real glass has, and the composition may really crystallise or unmix. VASP then calculated the cells in r²SCAN+rVV10 at one k-point, without spin. A cell counts as relaxed if no force is over 0.15 eV/Å. A learned potential proposes how the ions follow a strain or a field, and directions in which it slides are pinned. That can leave one cell's modulus a fifth too high. The moduli are Voigt's averages, an upper bound. Neighbours are counted within 1.32 times the cation's usual distance to its three nearest anions, and their means are over the cations. The mean bond length averages each kind of bond's median. The formation energy is from the elements' crystals and molecules, whose runs had their own cutoff and k-meshes, with no correction. The electrons' responses are plain r²SCAN's. The spectrum is of independent electrons on a finer mesh, with the empty bands raised by HSE06's shift. Tauc's line is fitted where α is 30,000 to 200,000 per cm, and no gap is given where it ends well below the cells' lowest transitions. The index is at 633 nm, from ε∞ in a finite field, with that spectrum's dispersion.", "check_against_measurements": {"summary": "Against measurements on dense films and bulk glasses of oxides and oxynitrides, this method's mean error, and its root-mean-square error in a change, were: density 1% low and 5% (45 cases); Young's modulus 18% low and 21% (29 cases); index 1% high and 3% (34 cases); dielectric constant κ 3% low and 37% (76 cases); Tauc gap 13% low and 23% (31 cases, and 1 with no value). Over amorphous materials of all sorts, they were 1% high and 2% for 50 bond lengths, and 1% high and 13% for 53 coordination numbers. No formation energy or thermal conductivity was compared.", "properties": {"density": {"bar": "met", "least_change_taken_as_resolved": "12%"}, "Young's modulus": {"bar": "missed, with an error in a change of 21% (23% among films), against a bar of 11% and 64% for predicting no change", "least_change_taken_as_resolved": "26%"}, "refractive index": {"bar": "missed, with an error in a change of 4.1% among films, against a bar of 3.5% and 19% for predicting no change", "least_change_taken_as_resolved": "7%"}, "dielectric constant κ": {"bar": "missed, with an error in a change of 37% (45% among films), against a bar of 15% and 90% for predicting no change", "least_change_taken_as_resolved": "57%"}, "Tauc gap": {"bar": "missed, with an error in a change of 23%, against a bar of 9% and 39% for predicting no change", "least_change_taken_as_resolved": "26%"}, "mean bond length": {"bar": "missed, with an error in a change of 2.7% among films, against a bar of 2% and 22% for predicting no change", "least_change_taken_as_resolved": "4%"}, "mean coordination number": {"bar": "missed, with an error in a change of 13% (15% among films), against a bar of 10% and 69% for predicting no change", "least_change_taken_as_resolved": "17%"}}}, "atoms_in_the_cell": {"Al": 26, "Hf": 15, "N": 18, "O": 42}, "density_g_per_cm3": 5.816, "youngs_modulus_gpa": 155.373, "mean_coordination": 4.878, "mean_bond_length_angstrom": 1.955, "formation_energy_ev_per_atom": -2.746, "static_dielectric_constant": 13.448, "refractive_index": 1.993, "tauc_gap_ev": 4.149, "bulk_modulus_gpa": 122.033, "shear_modulus_gpa": 60.325, "electronic_dielectric_constant": 3.833, "hse06_gap_between_levels_at_gamma_ev": 3.846, "failures": [], "structure_from_the_learned_potential": {"cubic_cell_side_angstrom": 10.721, "positions_angstrom": {"Al": [[3.736, 3.486, 6.175], [7.672, 2.136, 1.731], [8.656, 8.607, 9.356], [5.127, 5.803, 2.155], [5.326, 3.101, 3.095], [0.725, 2.692, 5.583], [5.442, 8.319, 2.2], [9.039, 4.564, 6.024], [4.009, 10.014, 5.629], [1.693, 5.435, 6.234], [4.341, 5.766, 7.806], [7.685, 6.493, 0.625], [9.11, 1.584, 6.27], [10.718, 5.456, 3.912], [9.044, 9.85, 3.449], [0.474, 0.686, 8.464], [10.129, 10.481, 0.874], [5.694, 8.969, 8.235], [4.779, 6.106, 4.782], [2.857, 5.508, 10.674], [6.219, 0.124, 3.701], [3.333, 1.52, 3.883], [9.107, 3.047, 8.986], [7.151, 5.404, 4.505], [10.174, 5.923, 8.515], [7.238, 9.78, 6.286]], "Hf": [[5.276, 0.111, 0.523], [2.213, 7.691, 3.598], [7.606, 0.578, 9.244], [7.061, 6.395, 8.422], [1.159, 10.465, 5.621], [6.555, 3.09, 7.258], [10.516, 2.005, 2.866], [3.863, 0.982, 8.472], [10.491, 4.435, 0.947], [5.788, 3.696, 10.256], [1.608, 3.634, 8.972], [0.109, 7.643, 0.968], [2.641, 1.995, 0.659], [1.179, 8.192, 8.729], [2.77, 8.97, 0.335]], "N": [[10.065, 7.468, 9.478], [1.536, 1.507, 4.382], [9.26, 3.001, 1.352], [5.573, 10.511, 9.226], [5.626, 4.856, 3.59], [1.838, 3.964, 0.299], [4.451, 0.106, 4.128], [7.302, 2.659, 9.155], [7.582, 8.855, 7.873], [3.619, 5.452, 6.121], [4.679, 2.376, 7.285], [4.421, 2.094, 10.295], [1.92, 7.072, 10.596], [10.384, 4.297, 9.365], [1.889, 1.623, 9.173], [4.192, 7.172, 3.205], [5.837, 4.771, 8.138], [7.608, 9.981, 4.551]], "O": [[5.413, 9.535, 6.56], [0.681, 6.459, 2.522], [2.539, 8.96, 5.166], [2.947, 0.204, 6.739], [6.366, 3.447, 1.422], [9.688, 1.369, 9.09], [0.378, 3.972, 2.964], [8.951, 5.562, 4.402], [9.335, 6.144, 1.102], [6.53, 6.904, 1.89], [0.66, 9.508, 10.548], [6.316, 6.62, 5.482], [5.125, 7.296, 8.305], [1.015, 6.327, 7.65], [0.107, 4.434, 5.636], [3.29, 0.091, 0.966], [10.459, 9.798, 4.503], [3.141, 5.062, 8.934], [8.793, 5.762, 7.4], [7.298, 5.264, 10.161], [4.71, 8.657, 0.629], [4.476, 5.27, 0.621], [3.772, 2.368, 2.323], [1.689, 8.788, 2.09], [7.353, 4.027, 5.617], [1.239, 6.42, 4.855], [0.726, 1.059, 1.309], [7.693, 0.799, 6.974], [4.18, 2.9, 4.625], [6.187, 9.891, 2.184], [8.868, 10.073, 10.29], [9.658, 8.994, 1.934], [6.61, 1.806, 3.205], [1.987, 3.519, 6.734], [9.062, 0.606, 2.348], [9.01, 3.13, 7.171], [0.155, 1.342, 6.74], [7.353, 7.7, 10.126], [9.673, 2.235, 4.753], [0.504, 9.794, 7.647], [2.887, 9.274, 9.058], [7.076, 1.022, 0.469]]}}, "structure_relaxed_by_dft": {"cubic_cell_side_angstrom": 10.71, "positions_angstrom": {"Al": [[3.737, 3.473, 6.181], [7.648, 2.151, 1.726], [8.655, 8.606, 9.342], [5.13, 5.788, 2.145], [5.322, 3.104, 3.09], [0.721, 2.683, 5.578], [5.441, 8.307, 2.19], [9.032, 4.566, 6.017], [3.997, 9.998, 5.623], [1.697, 5.416, 6.232], [4.343, 5.756, 7.797], [7.675, 6.47, 0.621], [9.092, 1.585, 6.275], [0.004, 5.444, 3.907], [9.044, 9.824, 3.444], [0.463, 0.683, 8.467], [10.125, 10.472, 0.872], [5.677, 8.957, 8.242], [4.775, 6.112, 4.772], [2.852, 5.512, 10.653], [6.224, 0.123, 3.71], [3.332, 1.518, 3.878], [9.076, 3.055, 8.989], [7.152, 5.413, 4.49], [10.165, 5.921, 8.512], [7.224, 9.761, 6.283]], "Hf": [[5.266, 0.13, 0.549], [2.205, 7.678, 3.592], [7.589, 0.578, 9.243], [7.063, 6.4, 8.416], [1.152, 10.445, 5.632], [6.555, 3.084, 7.238], [10.495, 1.993, 2.878], [3.85, 0.951, 8.467], [10.487, 4.436, 0.96], [5.742, 3.694, 10.225], [1.593, 3.637, 8.963], [0.108, 7.634, 0.953], [2.622, 1.991, 0.671], [1.192, 8.185, 8.715], [2.773, 8.974, 0.327]], "N": [[10.066, 7.474, 9.459], [1.527, 1.505, 4.371], [9.238, 3.008, 1.368], [5.562, 10.495, 9.241], [5.619, 4.856, 3.593], [1.835, 3.963, 0.298], [4.45, 0.107, 4.127], [7.276, 2.656, 9.147], [7.566, 8.842, 7.869], [3.622, 5.44, 6.11], [4.673, 2.374, 7.31], [4.41, 2.061, 10.302], [1.916, 7.076, 10.551], [10.361, 4.3, 9.369], [1.885, 1.631, 9.17], [4.182, 7.168, 3.187], [5.848, 4.772, 8.111], [7.614, 9.967, 4.555]], "O": [[5.395, 9.534, 6.569], [0.691, 6.43, 2.501], [2.539, 8.941, 5.166], [2.933, 0.218, 6.717], [6.331, 3.451, 1.411], [9.666, 1.379, 9.073], [0.39, 3.957, 2.967], [8.952, 5.562, 4.387], [9.33, 6.134, 1.088], [6.526, 6.894, 1.882], [0.674, 9.504, 10.52], [6.313, 6.632, 5.461], [5.115, 7.284, 8.303], [1.017, 6.312, 7.646], [0.105, 4.422, 5.634], [3.276, 0.09, 0.993], [10.478, 9.748, 4.477], [3.163, 5.03, 8.925], [8.787, 5.764, 7.394], [7.285, 5.247, 10.146], [4.712, 8.663, 0.622], [4.469, 5.276, 0.611], [3.775, 2.373, 2.317], [1.692, 8.755, 2.07], [7.348, 4.034, 5.6], [1.25, 6.395, 4.844], [0.719, 1.05, 1.306], [7.67, 0.796, 6.966], [4.18, 2.898, 4.625], [6.188, 9.878, 2.198], [8.874, 10.074, 10.276], [9.657, 8.98, 1.922], [6.604, 1.806, 3.198], [1.987, 3.512, 6.728], [9.061, 0.594, 2.347], [8.979, 3.132, 7.167], [0.147, 1.347, 6.737], [7.373, 7.688, 10.122], [9.645, 2.228, 4.751], [0.492, 9.787, 7.631], [2.89, 9.306, 9.03], [7.072, 1.023, 0.471]]}}, "run_times": ["melt and quench on the learned potential PET-MAD-S 1.6 (with VASP's single points, to correct its pressure), 6 runs (101 to 103 atoms): 4,886 to 5,240 s each on 4 vCPUs (AMD EPYC).", "r²SCAN+rVV10 relaxation in VASP, 6 runs (101 to 103 atoms): 230 to 739 s each on 16 vCPUs (AMD EPYC, Intel Xeon).", "r²SCAN response to a field in VASP, 4 runs (101 to 103 atoms): 1,031 to 1,558 s each on 16 vCPUs (AMD EPYC).", "r²SCAN+rVV10 force constants in VASP, 4 runs (101 to 103 atoms): 389 to 838 s each on 16 vCPUs (AMD EPYC, Intel Xeon).", "r²SCAN+rVV10 elastic constants in VASP, 6 runs (101 to 103 atoms): 599 to 1,232 s each on 16 vCPUs (AMD EPYC, Intel Xeon).", "HSE06 levels in VASP, 4 runs (101 to 103 atoms): 101 to 220 s each on 16 vCPUs (AMD EPYC, Intel Xeon).", "r²SCAN optical spectrum in VASP, 4 runs (101 to 103 atoms): 435 to 593 s each on 16 vCPUs (AMD EPYC, Intel Xeon)."]}